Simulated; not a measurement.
{"formula": "SrCa3", "space_group": "P4/mmm", "property": "Bader charges", "method": {"name": "r²SCAN, with Bader's analysis of the density", "program": "our DFT code", "known_error": "In our tests on over 100 crystals, our DFT code's and VASP's mean charges of an element differed by 0.01 e in the median, and by about 0.3 e at most, in perchlorates, where our DFT code's match a calculation with all the electrons."}, "notes": ["A Bader charge is not an oxidation state: in a salt it's usually smaller, and in an alloy it also counts how the atoms share the space.", "Our own script averages the atoms' charges, and gives any maximum of the density on a bond between two like atoms of a non-metal or metalloid to those atoms.", "Electrons between the atoms, as in an electride, count as an atom's unless the density has a maximum there."], "values": {"mean_charges_e": {"Sr": 0.8, "Ca": -0.27}, "mean_basin_volumes_Å3": {"Sr": 34.7, "Ca": 50.2}}, "structure": {"cell": {"a": 4.048, "c": 11.305}, "sites": [["Sr", "1a", 0, 0, 0], ["Ca", "1b", 0, 0, 0.5], ["Ca", "2h", 0.5, 0.5, 0.2634]], "relaxed_in": "r²SCAN", "starting_structure": "a calculated one from the Alexandria database"}, "ground_state": {"method": "r²SCAN", "program": "our DFT code", "energy_above_hull_meV_per_atom": 18, "magnetic_order": "none"}, "run_times": {"this_property": ["Our DFT code, r²SCAN single point with Bader charges (4 atoms, 1,152 k-points): 17 s on 4 vCPUs (Intel Xeon)."]}}